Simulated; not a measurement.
{"formula": "K2Ag2ZrS4", "space_group": "C222", "property": "band gap", "method": {"name": "HSE06, without phonons or spin–orbit coupling, but for the values that name the coupling", "program": "dft", "known_error": "In our tests on nine compounds of Cu with an early transition metal, HSE06 was usually too wide, by 0.3 eV on average, and in two such oxides of Ag it was within 0.25."}, "notes": ["Coordinates of k are in the reciprocal axes of the conventional cell."], "values": {"band_gap_eV": 2.85, "gap_type": "indirect", "valence_top_at": "zone-boundary point k = (0.5, 0.5, 0.5)", "conduction_bottom_at": "Γ", "least_direct_gap_eV": 3.29, "least_direct_gap_at": "Γ", "band_gap_with_spin_orbit_eV": 2.84}, "structure": {"cell": {"a": 5.973, "b": 13.076, "c": 5.954}, "sites": [["K", "4k", 0.25, 0.25, 0.2646], ["Ag", "2a", 0, 0, 0], ["Ag", "2c", 0.5, 0, 0.5], ["Zr", "2b", 0, 0.5, 0], ["S", "8l", 0.2302, 0.3887, 0.7697]], "relaxed_in": "r²SCAN+rVV10", "starting_structure": "a calculated one, made by putting other elements into a structure from the Materials Project or the Crystallography Open Database and relaxing it with the learned potential PET-OMat"}, "ground_state": {"method": "r²SCAN+rVV10", "program": "dft", "energy_above_hull_meV_per_atom": 49, "band_gap_eV": 2.27, "magnetic_order": "none"}, "notes_on_the_results": {"notes": ["The gap with spin–orbit coupling is HSE06's, less the 0.01 eV that the coupling takes from the gap in r²SCAN on this structure."]}, "run_times": {"this_property": ["HSE06 single point with band energies (9 atoms, 36 k-points, bands at 3 k-points): 18 s on 16 vCPUs (Intel Xeon).", "r²SCAN single point, 2 runs (9 atoms): 12 s (36 k-points) and 22 s (200 k-points) on 4 vCPUs (Intel Xeon).", "r²SCAN single point with band energies, 2 runs (9 atoms, 36 k-points): 18 s (bands at 16 k-points) and 31 s (bands at 59 k-points) on 4 vCPUs (Intel Xeon).", "r²SCAN+SOC single point with band energies (9 atoms, 36 k-points, with a search for the band edges over many further k-points): 34 s on 16 vCPUs (Intel Xeon).", "Together these used 19 vCPU-minutes.", "Of these, the runs added for a study of the band edges with spin–orbit coupling (methods run: r²SCAN, r²SCAN+SOC) used 15 vCPU-minutes.", "A calculation may also rest on runs that weren't added for it."]}}